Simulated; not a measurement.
{"formula": "CuBSe2", "space_group": "I-42d", "property": "surface energy and band edges", "of": {"face": "(1 0 2)", "termination": "Se, with Cu2B2Se2 at 0.17 Å beneath it as cut"}, "method": {"name": "r²SCAN on a slab, with HSE06 for the band edges that are marked so", "program": "dft", "known_error": "In our tests on ten faces, ionisation energies were on average 0.4 eV off in HSE06 and 0.8 in r²SCAN, and up to 1.1 and 1.7 too low (MgO), and seven faces' affinities 0.3 and 0.4 eV off on average, and up to 0.9 and 1.2; the surface energy is untested."}, "notes": ["The band edges are the crystal's own, and leave out the face's states in the gap.", "The cut breaks 5.3 B–Se (2.09 Å) and 5.3 Cu–Se (2.38 Å) bonds per nm², for the two new faces together.", "The slab is bare and stoichiometric. A learned potential (PET-OMat) chose its cut and starting positions, from which r²SCAN relaxed it, with its middle held. A reconstruction may have been missed.", "The remaining notes are on the crystal's structure and ground state.", "r²SCAN puts Cu's and Ag's filled d levels too high, so such a compound's gap is typically 0.6 to 1.1 eV too narrow, and can close."], "structure": {"cell": {"a": 5.287, "c": 9.67}, "sites": [["Cu", "4a", 0, 0, 0], ["B", "4b", 0, 0, 0.5], ["Se", "8d", 0.2964, 0.25, 0.125]], "relaxed_in": "r²SCAN", "starting_structure": "a calculated one from the Materials Project", "slab": {"atoms": 72, "thickness_A": 16.1, "surface_cell": {"a": 5.29, "b": 14.33, "gamma": 90.0}}}, "values": {"surface_energy_J_per_m2": 0.38, "ionisation_energy_eV": 5.02, "electron_affinity_eV": 3.31, "ionisation_energy_hse06_eV": 5.52, "electron_affinity_hse06_eV": 3.13, "gap_at_face_eV": 0.95, "empty_surface_states_below_conduction_bottom_eV": 0.76, "tensile_surface_stress_averaged_over_directions_N_per_m": 0.3, "outer_atoms_move_out_from_slab_middle_A": {"Se": 0.3}}, "ground_state": {"method": "r²SCAN", "program": "dft", "energy_above_hull_meV_per_atom": 42, "magnetic_order": "none"}, "run_times": {"this_property": ["The learned potential PET-OMat, first guess at the structure, which DFT may not use (8 atoms): 11 s on 4 vCPUs (Intel Xeon).", "The learned potential PET-OMat, screening and relaxations of candidate slabs, 3 runs (at most 128 atoms): from 63 s (1 face) to 5.4 min (13 faces) on 16 vCPUs (AMD EPYC), summing to 8.5 min.", "r²SCAN relaxation in a fixed cell, 6 runs (cell with vacuum): from 43 s (24 atoms, 9 k-points, 6 steps) to 14 min (72 atoms, 10 k-points, 6 steps) on 16 vCPUs (AMD EPYC), summing to 30 min.", "r²SCAN single point, 6 runs: from 5 s (8 atoms, 96 k-points) to 52 s (24 atoms, 16 k-points, cell with vacuum) on 4 vCPUs (AMD EPYC), summing to 2.2 min.", "r²SCAN single point, 7 runs (cell with vacuum): from 48 s (24 atoms, 16 k-points) to 5.7 min (72 atoms, 12 k-points) on 16 vCPUs, summing to 13 min.", "r²SCAN single point with band energies, 3 runs (cell with vacuum): from 1.9 min (40 atoms, 16 k-points, bands at 20 k-points) to 14 min (72 atoms, 12 k-points, bands at 18 k-points) on 16 vCPUs, summing to 19 min.", "r²SCAN single point with band energies (8 atoms, 75 k-points, bands at 1 k-point): 3 s on 4 vCPUs (AMD EPYC).", "HSE06 single point with band energies (8 atoms, 75 k-points, bands at 2 k-points): 39 s on 16 vCPUs (AMD EPYC).", "HSE06 single point, 2 runs (24 atoms, cell with vacuum): 3.2 min (4 k-points) and 4.1 min (6 k-points) on 16 vCPUs.", "HSE06 single point (48 atoms, 8 k-points, cell with vacuum): 40 min on 32 vCPUs (AMD EPYC).", "Together these used 43 vCPU-hours.", "These runs were for 3 cuts of its faces together."]}}